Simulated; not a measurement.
{"film": "amorphous Ta₂O₅", "gas": "H₂O", "method": "Plane-wave PAW DFT in VASP 6.6.1, at Γ, in fixed periodic cells with one neutral molecule or atom of the gas. The learned potential PET-MAD-S 1.6, with D3, proposed the sites and paths, and chose the optimiser's steps. Any structure here was then relaxed on r²SCAN+rVV10's own forces, with a cutoff of 400 eV and VASP's standard PAW datasets for most non-metals. Those settings also gave the vibrations, and leave multiple bonds such as N₂'s about 1% too long. Energies are single points at those structures, with more accurate datasets and a cutoff of 600 eV, in r²SCAN+rVV10, rev-vdW-DF2, PBE0-D3(BJ) and r²SCAN. The last lacks long-range dispersion, and any of them may prefer another site or path than the first's. Spin is assumed to be absent. Energies have no zero-point or thermal term, unless they say so.", "cells": "The film is modelled by 6 periodic cells, with no surface, which were chosen from 8 for a low energy and a wide gap. First the learned potential PET-MAD-S 1.6 quenched them from the melt at a median of about 70 K/ps, with springs to keep hot anions from pairing. r²SCAN, in an earlier build of our DFT code, then aged each by keeping whichever of over 100 local disturbances lowered it, and r²SCAN+rVV10 relaxed it to zero stress. This case tried 5 of them, with their atoms relaxed again in VASP.", "check_against_measurements": "This case has no verdict of its own. r²SCAN+rVV10's medians, with zero-point energy, were compared with measurements by marks that were set beforehand. Plain, melt-quenched amorphous SiO₂ passes, against silica glass. For He, Ne, H₂, O₂, Ar and N₂ the barriers to diffusion are off by 0.11 eV (14%) on average, and the permeabilities, at 200 to 1,000 °C, by a factor of 5. With Kr too, the permeabilities' activation energies are off by 0.16 eV (19%). Ar's barriers are too high, and O₂'s and N₂'s too low. SiO₂ of ordinary density that was built by bond switching is too open: its permeabilities are about 30 times too high, and their activation energies just miss their mark of 25%. A looser set of four barriers to diffusion, whose real films may differ from these cells, is off by 44%, and misses its mark of 35%. He's in amorphous ZrSiO₄ is within 1%, and water's is too low by under 10% in SiO₂ and by about a quarter in porous SiCOH, but H₂'s in hydrogenated carbon is six times too high. Against membranes that probably have pores or defects, with no mark, the activation energies of He and H₂ in SiC:H are six to eight times too high, and in the most methylated SiCOH, He's is about 20% too high and CO₂'s a third of the measured one. So a deposited film may pass a gas far more easily than these cells do.", "known_errors": "These are of the barrier to permeation in r²SCAN+rVV10, with percentages of the values' mean size. A case's cells scatter by 0.42 eV (37%) on average, as a standard deviation, so a median of five is itself rough. In cells of 22 films, nearly all of light elements, eight k-points or single points in a second code (our DFT code) each moved it by under 0.01 eV (under 1%) on average. Relaxing at the final settings moved it by 0.02 eV (1%), mostly through one cell that fell by a fifth. In the learned potential, eight copies of the cell with one molecule lowered it by 0.04 eV (3%) on average, and by up to 0.12 eV, in the 20 that converged. A harder search from another seed gave the same value, to 0.03 eV, in 24 of 28 cells, a lower one in two, a higher one in one, and no path in one. ", "film_alone": {"atoms_in_a_cell": {"O": 75, "Ta": 30}, "density_g_per_cm3": 7.72, "median_gap_at_Γ_eV": {"r²SCAN+rVV10": 3.7, "rev-vdW-DF2": 3.28, "PBE0-D3(BJ)": 5.52, "r²SCAN": 3.71}}, "definitions": "A cell's path is the lowest that was found on which the gas can go on without end, in any one direction, through the periodic film. A window is a narrow place between two voids, and a top is a maximum of the energy along a path. The barrier to permeation is the highest top's energy minus the free gas's, and is negative where the whole path lies below that. The barrier to diffusion is that top's energy minus the cell's lowest site's, for a gas that has come to equilibrium among the sites. The gas has to stay whole, with no new covalent bond, though it may bind to a metal's ion, and H₂O, NH₃, HF and H₂ to any cation. Nothing here includes pinholes, cracks, grain boundaries, pores wider than a cell or transport after a reaction, any of which can carry far more in a real film. The potential searched the windows, dropping any hop in which the gas reacts, and it alone shows that a path joins up. DFT converged those of its tops that could be the highest, and their rivals, and then relaxed to both sides of the highest. A ring is a loop of the film's bonds at that top. The gas is followed in straight lines from the top to the minima on both sides, and may cross the smallest ring well before or after the top, which counts only if that ring is still whole. A larger ring is also named if one was found around the gas at the top. A top's lowest vibration is taken for the one along the path, and is left out. The gas's vibrations are harmonic, with the film held. One whose force constant is negative or under 0.05 eV/Å² is listed as soft, and is raised to that wherever it's used. The film's strain energy is that of its atoms as they stand, with the gas taken away, minus the relaxed film's. Two of the film's atoms count as bonded up to 0.33 Å beyond their covalent radii's sum, but not a metal to a metal, Si or Ge, nor two cations that only share an edge. A bond is listed as broken or made only if their distance also changes by more than 0.5 Å.", "cells_with_a_value": 5, "doubts": ["Some of these results are doubtful; see the notes after them."], "median_barrier_to_permeation_eV": {"r²SCAN+rVV10": 0.95, "rev-vdW-DF2": 1.14, "PBE0-D3(BJ)": 0.98, "r²SCAN": 1.2}, "methods_with_dispersion_agree_on_that": {"on_the_sign": true, "spread_eV": 0.19, "as_a_percent_of_r²SCAN+rVV10's": 20}, "median_barrier_to_diffusion_eV": {"r²SCAN+rVV10": 2.06, "rev-vdW-DF2": 2.12, "PBE0-D3(BJ)": 1.87, "r²SCAN": 2.02}, "r²SCAN+rVV10's_medians_with_the_gas's_zero-point_energy_eV": {"permeation": 1.05, "diffusion": 2.03}, "rough_permeability": {"about": "By transition-state theory at each cell's highest top alone: (kT/h) × (q_top/q_gas) × exp(−E/kT) × L²/(3V) ÷ RT. E is the barrier to permeation with no zero-point energy, L the path's repeat and V the cell's volume. q_top is the partition function of the gas's vibrations there, less the lowest, and q_gas the free ideal gas's in a unit volume, both from the bottoms of their wells. Every method takes r²SCAN+rVV10's vibrations. For a dilute gas, the flux through a film is this times the difference in pressure, divided by the thickness. It leaves out other paths and tops, tunnelling, the film's own motion and any change in the film on heating. It's therefore uncertain by a power of ten at best, and by many where the barrier is high, the film is cold or the cells differ. At 25 °C the median cell's lowest site would be half full at about 1e-4 Pa, above which the gas isn't dilute and this may not hold.", "median_log10_of_mol_per_m_s_Pa": {"25 °C": {"r²SCAN+rVV10": -32.8, "rev-vdW-DF2": -36.8, "PBE0-D3(BJ)": -33.4, "r²SCAN": -37.2}, "200 °C": {"r²SCAN+rVV10": -26.4, "rev-vdW-DF2": -28.9, "PBE0-D3(BJ)": -26.8, "r²SCAN": -29.2}, "400 °C": {"r²SCAN+rVV10": -23.1, "rev-vdW-DF2": -24.9, "PBE0-D3(BJ)": -23.4, "r²SCAN": -25.1}}, "r²SCAN+rVV10's_in_each_cell": {"25 °C": [-26.6, -42.9, -34.3, -15.1, -32.8], "200 °C": [-22.7, -33.0, -27.6, -15.3, -26.4], "400 °C": [-20.6, -28.0, -24.2, -15.4, -23.1]}}, "by_cell": {"cell 1": {"search": "The potential tried 70 windows and relaxed 102 hops among 85 sites, in 61,959 force calls. The path repeats after 11.3 Å. DFT was run at 2 of its 10 tops, and at 1 of rival paths.", "highest_top": {"energy_above_the_free_gas_eV": {"r²SCAN+rVV10": 0.55, "rev-vdW-DF2": 0.67, "PBE0-D3(BJ)": 0.77, "r²SCAN": 0.83}, "r²SCAN+rVV10": {"it_is": "the highest of a few structures that were relaxed across the path, as no saddle converged near the proposed one", "zero-point_energy_above_the_free_gas's_eV": 0.12, "gas's_wavenumbers_per_cm": [220, 430, 470, 650, 710, 1600, 3430, 3690], "gas's_bonds_Å": [0.973, 0.985], "nearest_contacts_Å": "H···O 1.75, H···O 2.23, O···Ta 2.31, O···O 2.35, H···O 2.49, H···O 2.58", "gas's_Bader_charge": 0.04, "from_its_centre_to_the_untouched_film's_nearest_atom_Å": 0.98, "film's_largest_move_Å": "O 1.47", "film's_strain_energy_eV": 1.62, "film's_bonds_changed": {"broken": {"Ta–O": 1}, "made": {"Ta–O": 1}}, "gas's_atoms_from_its_centre_Å": "O 0.00 -0.04 -0.05; H -0.65 0.09 0.68; H 0.72 0.59 0.12", "film's_atoms_within_4_Å_of_that_centre": "Ta 1.04 -1.95 -0.81; O 1.22 -0.34 -2.04; O -1.02 1.28 1.91; O 0.76 -2.20 1.32; O -0.74 -2.63 -0.56; O 2.66 -0.96 -0.01; O -1.77 -0.13 -2.33; Ta -0.04 0.73 -2.84; O 2.13 1.12 1.76; O -2.68 1.41 -0.21; Ta 0.57 1.70 2.72; O -0.66 2.37 -2.17; O 0.72 -0.30 3.66; Ta 3.52 -0.14 1.36; O 0.85 -2.67 -2.61; Ta -3.47 0.47 -1.68; Ta -2.78 2.35 1.48; Ta 1.26 -2.25 3.02; O 0.61 3.42 1.96"}}, "barrier_to_diffusion_eV": {"r²SCAN+rVV10": 1.52, "rev-vdW-DF2": 1.42, "PBE0-D3(BJ)": 1.61, "r²SCAN": 1.52}, "the_step_across_that_top_in_r²SCAN+rVV10": {"gas's_move_Å": 2.8, "film's_largest_move_Å": 1.0, "smallest_ring_found_that_the_gas_passes_through": "Ta₆O₆", "top_above_the_minima_on_its_two_sides,_at_the_relaxations'_settings_eV": [0.31, 0.97]}}, "cell 2": {"search": "The potential tried 71 windows and relaxed 102 hops among 78 sites, in 72,957 force calls. The path repeats after 15.2 Å. DFT was run at 3 of its 13 tops, and at 11 of rival paths.", "highest_top": {"energy_above_the_free_gas_eV": {"r²SCAN+rVV10": 1.5, "rev-vdW-DF2": 1.63, "PBE0-D3(BJ)": 1.63, "r²SCAN": 1.8}, "r²SCAN+rVV10": {"it_is": "a converged saddle", "zero-point_energy_above_the_free_gas's_eV": 0.13, "gas's_wavenumbers_per_cm": [380, 510, 590, 760, 1190, 1460, 2970, 3630], "gas's_bonds_Å": [0.975, 1.0], "nearest_contacts_Å": "H···O 1.45, H···O 2.04, O···Ta 2.18, O···O 2.22, H···O 2.41, H···Ta 2.43", "gas's_Bader_charge": 0.03, "from_its_centre_to_the_untouched_film's_nearest_atom_Å": 1.58, "film's_largest_move_Å": "O 0.78", "film's_strain_energy_eV": 2.0, "film's_bonds_changed": {"made": {"Ta–O": 1}}, "gas's_atoms_from_its_centre_Å": "O -0.05 0.04 -0.02; H 0.75 0.36 0.50; H 0.00 -0.91 -0.23", "film's_atoms_within_4_Å_of_that_centre": "Ta -0.35 1.36 -1.72; O -1.46 -0.09 -1.72; O 1.71 1.16 1.21; O -0.69 -0.61 2.34; O 1.56 0.87 -1.77; O -0.02 2.52 -0.24; O -0.90 -2.57 -1.02; O 3.00 -0.80 -0.18; Ta 1.12 0.40 2.90; O -2.49 -2.04 0.65; Ta -2.71 -1.45 -1.24; O -0.40 1.92 2.67; Ta 3.08 1.23 -0.23; O -2.93 1.24 1.01; Ta -2.04 0.80 2.58; O 0.72 -1.48 -2.97; O 2.28 -0.99 2.60; O -0.05 -3.49 1.33; O -1.94 2.55 -1.99; Ta 2.45 -0.55 -2.97; Ta -1.90 -2.39 2.55"}}, "barrier_to_diffusion_eV": {"r²SCAN+rVV10": 2.34, "rev-vdW-DF2": 2.27, "PBE0-D3(BJ)": 2.29, "r²SCAN": 2.34}}, "cell 3": {"search": "The potential tried 71 windows and relaxed 122 hops among 87 sites, in 74,365 force calls. The path repeats after 11.6 Å. DFT was run at 3 of its 8 tops, and at 7 of rival paths.", "highest_top": {"energy_above_the_free_gas_eV": {"r²SCAN+rVV10": 0.99, "rev-vdW-DF2": 1.14, "PBE0-D3(BJ)": 1.15, "r²SCAN": 1.26}, "r²SCAN+rVV10": {"it_is": "a converged saddle", "zero-point_energy_above_the_free_gas's_eV": 0.13, "gas's_wavenumbers_per_cm": [360, 420, 510, 710, 920, 1520, 3370, 3560], "gas's_bonds_Å": [0.976, 0.983], "nearest_contacts_Å": "H···O 1.77, H···O 1.80, H···O 2.04, O···Ta 2.23, H···O 2.30, H···O 2.42", "gas's_Bader_charge": 0.02, "from_its_centre_to_the_untouched_film's_nearest_atom_Å": 1.7, "film's_largest_move_Å": "O 0.71", "film's_strain_energy_eV": 1.41, "film's_bonds_changed": "none", "gas's_atoms_from_its_centre_Å": "O -0.01 -0.01 -0.06; H 0.79 -0.24 0.47; H -0.68 0.45 0.47", "film's_atoms_within_4_Å_of_that_centre": "Ta 0.12 -0.07 -2.29; O 1.79 0.66 -1.39; O -2.26 -0.31 0.89; O -0.37 0.19 2.47; O -1.66 0.54 -1.82; O 0.17 -1.89 -1.75; O 2.43 -0.42 1.11; Ta -1.27 -1.61 1.89; O 0.40 -2.37 1.55; Ta 2.83 1.20 0.09; Ta -3.16 -0.14 -0.85; O 1.76 2.05 1.89; O -2.51 -2.17 -1.32; Ta 0.28 1.74 3.19; Ta 2.35 -2.09 2.14; O -0.75 3.16 2.21; O 2.46 3.01 -0.66; Ta -0.96 -3.45 -1.72"}}, "barrier_to_diffusion_eV": {"r²SCAN+rVV10": 2.22, "rev-vdW-DF2": 2.12, "PBE0-D3(BJ)": 2.27, "r²SCAN": 2.21}, "the_step_across_that_top_in_r²SCAN+rVV10": {"gas's_move_Å": 3.8, "film's_largest_move_Å": 0.6, "smallest_ring_found_that_the_gas_passes_through": "Ta₅O₅", "top_above_the_minima_on_its_two_sides,_at_the_relaxations'_settings_eV": [1.75, 0.42]}}, "cell 4": {"search": "The potential tried 72 windows and relaxed 78 hops among 58 sites, in 44,583 force calls. The path repeats after 11.6 Å. DFT was run at 2 of its 10 tops, and at 2 of rival paths.", "highest_top": {"energy_above_the_free_gas_eV": {"r²SCAN+rVV10": -0.12, "rev-vdW-DF2": 0.06, "PBE0-D3(BJ)": -0.02, "r²SCAN": 0.13}, "r²SCAN+rVV10": {"it_is": "a converged saddle", "zero-point_energy_above_the_free_gas's_eV": 0.11, "gas's_wavenumbers_per_cm": [260, 300, 430, 530, 600, 1590, 3540, 3770], "gas's_bonds_Å": [0.967, 0.976], "nearest_contacts_Å": "H···O 1.69, H···O 1.86, H···O 2.45, O···O 2.50, O···O 2.67, H···Ta 2.71", "gas's_Bader_charge": -0.03, "from_its_centre_to_the_untouched_film's_nearest_atom_Å": 2.34, "film's_largest_move_Å": "O 0.21", "film's_strain_energy_eV": 0.31, "film's_bonds_changed": "none", "gas's_atoms_from_its_centre_Å": "O 0.05 0.02 -0.04; H -0.81 -0.34 -0.34; H 0.01 0.05 0.93", "film's_atoms_within_4_Å_of_that_centre": "O 2.48 0.59 0.11; O -2.41 -0.65 -0.79; O 0.79 0.90 2.40; O 1.67 -1.53 -1.50; O 1.16 1.00 -2.40; O -2.12 0.96 1.72; Ta 2.72 -1.42 0.04; Ta 2.10 2.04 -1.23; O 1.55 -2.82 0.90; O -0.76 -0.77 -3.29; O 1.92 2.83 0.70; Ta -0.96 1.49 3.01; O 0.47 3.33 -1.12; Ta 2.65 1.25 2.05; O -2.55 -1.74 1.83; Ta -3.47 -0.47 0.81; Ta 1.29 -0.81 -3.26; O 3.27 -0.72 1.95; Ta -2.72 -0.97 -2.66"}}, "barrier_to_diffusion_eV": {"r²SCAN+rVV10": 1.21, "rev-vdW-DF2": 1.11, "PBE0-D3(BJ)": 1.25, "r²SCAN": 1.22}, "the_step_across_that_top_in_r²SCAN+rVV10": {"gas's_move_Å": 2.6, "film's_largest_move_Å": 0.4, "smallest_ring_found_that_the_gas_passes_through": "Ta₆O₆", "top_above_the_minima_on_its_two_sides,_at_the_relaxations'_settings_eV": [0.62, 0.58]}}, "cell 5": {"search": "The potential tried 71 windows and relaxed 107 hops among 84 sites, in 73,255 force calls. The path repeats after 11.2 Å. DFT was run at 6 of its 20 tops, and at 2 of rival paths.", "highest_top": {"energy_above_the_free_gas_eV": {"r²SCAN+rVV10": 0.95, "rev-vdW-DF2": 1.18, "PBE0-D3(BJ)": 0.98, "r²SCAN": 1.2}, "r²SCAN+rVV10": {"it_is": "a converged saddle", "zero-point_energy_above_the_free_gas's_eV": 0.1, "gas's_wavenumbers_per_cm": [190, 230, 310, 660, 740, 1550, 3580, 3760], "gas's_bonds_Å": [0.969, 0.977], "nearest_contacts_Å": "H···O 1.80, H···O 2.09, H···O 2.19, O···O 2.53, H···O 2.55, H···Ta 2.63", "gas's_Bader_charge": 0.02, "from_its_centre_to_the_untouched_film's_nearest_atom_Å": 1.98, "film's_largest_move_Å": "O 0.95", "film's_strain_energy_eV": 1.17, "film's_bonds_changed": {"broken": {"Ta–O": 1}, "made": {"Ta–O": 1}}, "gas's_atoms_from_its_centre_Å": "O 0.02 -0.06 0.02; H -0.87 0.31 0.14; H 0.50 0.61 -0.50", "film's_atoms_within_4_Å_of_that_centre": "O 0.77 2.34 -0.07; O -2.05 -1.38 -0.23; O 1.79 0.28 1.80; Ta 0.66 1.78 1.84; O 0.93 -1.57 -2.06; O -1.25 1.75 1.74; Ta -0.86 -2.21 -1.71; O -1.62 -0.62 -2.44; O -0.27 -3.00 0.10; O -1.65 2.63 -0.84; O -1.53 -1.26 2.73; O 2.89 0.73 -1.64; Ta -3.11 -0.04 -1.37; Ta -1.94 -2.54 1.35; O -3.33 0.97 0.23; Ta 2.40 -0.63 -2.72; Ta 0.06 3.65 -1.23; Ta -2.66 2.72 0.91; Ta 2.60 -1.12 2.74"}}, "barrier_to_diffusion_eV": {"r²SCAN+rVV10": 2.06, "rev-vdW-DF2": 2.17, "PBE0-D3(BJ)": 1.87, "r²SCAN": 2.02}, "the_step_across_that_top_in_r²SCAN+rVV10": {"gas's_move_Å": 1.7, "film's_largest_move_Å": 1.5, "smallest_ring_found_that_the_gas_passes_through": "Ta₇O₇", "top_above_the_minima_on_its_two_sides,_at_the_relaxations'_settings_eV": [1.31, 0.43]}}}, "notes_on_the_results": {"doubts": ["The gas broke up or bonded to the film in 102 of the learned potential's 1092 relaxations to a site, and in r²SCAN+rVV10's runs at 4 of 58 sites and tops. Those runs are left out. Many starts force it into tight places, so that share isn't a likelihood. Such a reaction could hold it more tightly, or carry it through in another form. A path also has to go round any hop in which it reacts, which can make the barrier far higher.", "The search in cell 1 stopped at its limit, so a lower path is more likely to have been missed there.", "In r²SCAN+rVV10 the gas reacts with the film on its way down from cell 2's highest top. That top is still counted, but the gas wouldn't stay whole on that path.", "In cell 2, r²SCAN+rVV10 confirmed no saddle at 1 of the path's tops, and slid well aside and below the proposal there, so the value may be too low.", "The search in cell 2 stopped at its limit, so a lower path is more likely to have been missed there.", "The search in cell 3 stopped at its limit, so a lower path is more likely to have been missed there.", "In cell 5, r²SCAN+rVV10 confirmed no saddle at 1 of the path's tops, and slid well aside and below the proposal there, so the value may be too low.", "The search in cell 5 stopped at its limit, so a lower path is more likely to have been missed there."]}, "run_times": ["r²SCAN+rVV10 relaxation and vibrations of the free gas, in VASP (3 atoms): 507 s on 16 vCPUs (Intel Xeon).", "single points in r²SCAN+rVV10, then rev-vdW-DF2, then r²SCAN, then PBE0-D3(BJ), in VASP, 16 runs (3 to 108 atoms): 158 to 5,010 s each on 16 vCPUs (AMD EPYC, Intel Xeon).", "r²SCAN+rVV10 relaxation of the film alone, in VASP, 13 runs (105 atoms): 457 to 1,567 s each on 16 vCPUs (AMD EPYC, Intel Xeon).", "the search for sites and paths with the learned potential PET-MAD-S 1.6, 5 runs (108 atoms): 8,692 to 11,039 s each on 16 vCPUs (AMD EPYC, Intel Xeon).", "r²SCAN+rVV10 relaxation of the gas at a site, in VASP, 19 runs (108 atoms): 331 to 1,130 s each on 16 vCPUs (AMD EPYC, Intel Xeon).", "r²SCAN+rVV10 search for the saddle at a top, in VASP, 39 runs (108 atoms): 417 to 7,951 s each on 16 vCPUs (AMD EPYC, Intel Xeon).", "r²SCAN+rVV10 relaxations from both sides of the highest top, in VASP, 5 runs (108 atoms): 1,712 to 3,922 s each on 16 vCPUs (AMD EPYC, Intel Xeon).", "single points in r²SCAN+rVV10, in VASP, 10 runs (105 atoms): 272 to 750 s each on 16 vCPUs (AMD EPYC, Intel Xeon).", "r²SCAN+rVV10 vibrations of the gas in the held film, in VASP, 10 runs (108 atoms): 1,156 to 2,666 s each on 16 vCPUs (AMD EPYC, Intel Xeon)."]}